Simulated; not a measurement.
{"formula": "MgCo4Al8", "space_group": "I4/mmm", "property": "optical response and colour of a metal", "method": {"name": "r²SCAN", "program": "dft", "known_error": "In our tests on 21 metals, its reflectance near 633 nm missed the measured one by 4 percentage points in the median, but by 19 to 28 in copper, TiN and AuAl₂, and in an earlier test by 38 in VN."}, "notes": ["The spectrum is that of independent particles, without local fields or spin–orbit coupling. The free electrons' damping isn't calculated, but taken as 0.1 eV. The transitions between bands are smeared by 0.1 eV, and their lifetimes, which would smooth peaks and dips, are left out.", "A reflectance is a flat surface's at normal incidence, and the colour is that of its mirror reflection in daylight. They and ε are means over polarisations. The film is free-standing and has that mean ε, and the sunlight is AM1.5G. The sphere is far smaller than the wavelength, and a value for a range is a mean over photon energy. The dip is the lowest clear local minimum from 390 to 750 nm, and its place is only rough.", "These are the figures of the magnetic order that is given, and can change much with that order. The plasma energy and colour can be far off if the moments are false. Its magnetic order, with its orbitals, has less symmetry than the structure, and so adds to any difference between polarisations. Domains, or warmth, would average that part out.", "The lowest plasmon is taken as the first energy at which ε₁ rises through zero with an ε₂ under 2, or under 5 if that zero is sharp. The strongest peak of energy loss can lie far higher. Over 8 eV ε₁ often grazes zero, so the plasmon can be many eV wide, and another zero could have counted. Its energy hasn't been tested against measurement.", "The remaining notes are on the crystal's structure and ground state.", "r²SCAN puts the magnetic metals Cr, Fe and Co too low in energy beside many of their compounds, so one that has been made can seem unstable, most of all where that element is among its competing phases.", "r²SCAN can give a metal moments that are too large, or that the real one lacks, and can choose the wrong order."], "caution": "The crystal's structure or ground state is in some doubt; see the notes after the results.", "structure": {"cell": {"a": 8.393, "c": 5.052}, "sites": [["Mg", "2a", 0, 0, 0], ["Co", "8f", 0.25, 0.25, 0.25], ["Al", "8i", 0.3349, 0, 0], ["Al", "8j", 0.2751, 0.5, 0]], "relaxed_in": "r²SCAN", "starting_structure": "a guess, made by putting other elements into a known structure and scaling its cell"}, "values": {"unscreened_plasma_energy_of_free_electrons_eV": 3.52, "polarisation_of_plasmon_and_onset": "across c", "lowest_plasmon_eV": 18.41, "interband_onset_eV": null, "reflectance_percent": {"450 nm": 47, "550 nm": 41, "633 nm": 49, "650 nm": 51}, "permittivity_at_633_nm": {"ε1": -1.2, "ε2": 11}, "dip_in_reflectance": {"wavelength_nm": 550, "reflectance_percent": 41}, "interband_ε2": {"0.5 eV": 124, "0.75 eV": 62, "1 eV": 35, "1.25 eV": 20, "1.5 eV": 14, "2 eV": 10, "3 eV": 16, "5 eV": 12}, "plasmonic_quality_−ε1/ε2_at_633_nm": 0.11, "colour_CIELAB": {"L*": 72, "a*": 6, "b*": -3, "C*": 7}, "sunlight_absorbed_by_an_opaque_piece_percent": 42, "daylight_through_a_10_nm_film_percent": 38, "width_of_hyperbolic_range_eV": null, "absorption_of_a_small_sphere_in_water_um2_per_um3": {"400 to 700 nm": 15, "700 to 1350 nm": 6.4}, "mean_interband_ε2_from_800_to_2500_nm": 43}, "ground_state": {"method": "r²SCAN", "program": "dft", "energy_above_hull_meV_per_atom": 92, "magnetic_order": "ferromagnetic"}, "notes_on_the_results": {"notes": ["The free electrons' plasma energy is 3.52 eV (3.7 across c and 3.2 along c). The plasmon is given for light polarised across c, where the crystal conducts best. That polarisation's ε₁ first rises through zero at 2.21 eV, but with an ε₂ of 11 that is too damped to count as a plasmon. The lowest zero that is sharp, or has little loss, is the plasmon at 18.41 eV.", "Up to 8 eV, the mean ε₂ of the transitions between bands has a local peak of 17 at 3.6 eV. For light polarised across c, the ε₂ of the transitions between bands is already over 1 at 0.3 eV, the lowest energy that is looked at, so no onset is given. A clear window, in which it stays under 1 just above the plasmon, is looked for only where the plasmon lies under 5 eV.", "At 633 nm, by axis, ε is −5.9 + 12i across c and 8.1 + 8.2i along c. Depending on the polarisation, the reflectance runs from 33 to 60%, a contrast of 27 points.", "Between 0.5 and 5 eV, a small sphere of it in water absorbs with its most prominent peak at 2.12 eV, where its cross-section for each volume is 16 μm² per μm³ and ε is −2.8 + 10i for the polarisation that absorbs most. By 5 eV that cross-section has risen further, to 44. The sphere's plasmon needs ε₁ near −3.5 and a small ε₂.", "From 1.42 eV to 2.23 eV, ε₁ is negative for one polarisation and positive for another, and that is the widest of several such stretches. But to count as hyperbolic it has to be larger in size than ε₂ in both, and no such range is 0.05 eV wide. Within that stretch it comes nearest at 1.84 eV, where ε is −8.2 + 14i across c and 6.7 + 8.6i along c.", "The order of its spins splits polarisations that the structure makes alike, so its contrast between polarisations and any hyperbolic range may owe something to that order, and aren't given as values.", "The remaining notes are on the crystal's structure and ground state.", "In its magnetic order, a distortion strains the crystal by up to 0.2% and shifts atoms by up to 0.02 Å, which is averaged out in the structure that is given."]}, "run_times": {"this_property": ["r²SCAN single point with independent-particle optics (13 atoms, 640 k-points, 76 empty bands, k·p interpolation between the k-points, spin-polarised): 17 min on 16 vCPUs (AMD EPYC)."]}}